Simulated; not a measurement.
{"formula": "Sr2Ag(PO4)2", "space_group": "C2/m", "property": "dielectric response", "method": {"name": "r²SCAN finite displacements for the vibrations and the Born charges, by forces and Berry phases, and HSE06 perturbation theory for the electronic permittivity, at 0 K, in its magnetic order and averaged over that order's domains", "program": "dft", "known_error": "In our tests of this method on magnetic insulators in which HSE06 gave a value, most of them with a U, the electronic permittivity was typically 5% from the measured one (12 crystals, whose mean errors reached 10%), and the static one typically 7% (15, many measured at room temperature, whose mean errors reached 21%), but no tested crystal had a moment on a 4d or 5d metal."}, "notes": ["Perturbation theory here doesn't take r²SCAN with spin, so the electronic permittivity is HSE06's, on the same structure.", "The indices and the reflectance, at normal incidence, hold well below the gap and above the vibrations, and the polarisability is by Clausius and Mossotti's relation. A single permittivity is a mean over directions, and the single index and the reflectance follow from the mean electronic permittivity. The principal indices are listed lowest first, and the birefringence is their spread.", "Tensors have x along a and y in the plane of a and b, and a Born tensor is that of the atom at its site's listed position, with a row for each direction of the field. An element's sites are numbered in the structure's order.", "The listed frequencies are harmonic, at Γ and transverse, with each degenerate set given once. Stability away from Γ wasn't calculated.", "The remaining notes are on the crystal's structure and ground state.", "r²SCAN can choose the wrong magnetic order, or give one to a crystal that really has none."], "caution": "Some of these results are doubtful; see the notes after them.", "structure": {"cell": {"a": 11.746, "b": 5.24, "c": 6.52, "beta": 105.82}, "sites": [["Ag", "2a", 0, 0, 0], ["Sr", "4i", 0.33, 0, 0.2847], ["P", "4i", 0.3509, 0, 0.7846], ["O", "4i", 0.2286, 0, 0.6227], ["O", "4i", 0.4498, 0, 0.6754], ["O", "8j", 0.1424, 0.2636, 0.0667]], "relaxed_in": "r²SCAN", "starting_structure": "a calculated one, made by putting other elements into a structure from the Materials Project or the Crystallography Open Database and relaxing it with the learned potential PET-OMat"}, "values": {"static_permittivity": 7.51, "electronic_permittivity": 3.06, "ionic_permittivity": 4.45, "refractive_index": 1.75, "principal_refractive_indices": [1.592, 1.762, 1.882], "birefringence": 0.29, "reflectance_below_the_gap": 0.074, "electronic_polarisability_Å3_per_formula_unit": 18.8, "static_permittivity_tensor": [[6.13, 0, -0.1], [0, 9.94, 0], [-0.1, 0, 6.46]], "electronic_permittivity_tensor": [[2.97, 0, 0.25], [0, 3.54, 0], [0.25, 0, 2.68]], "born_charges_e": [{"site": "Ag", "mean": 1.89, "tensor": [[1.99, 0, 0.53], [0, 2.83, 0], [0.69, 0, 0.84]]}, {"site": "Sr", "mean": 2.5, "tensor": [[2.69, 0, -0.1], [0, 2.14, 0], [-0.07, 0, 2.68]]}, {"site": "P", "mean": 3.49, "tensor": [[2.41, 0, 0.76], [0, 4.62, 0], [-0.33, 0, 3.42]]}, {"site": "O1", "mean": -1.75, "tensor": [[-1.63, 0, -0.69], [0, -1.74, 0], [-0.32, 0, -1.89]]}, {"site": "O2", "mean": -1.62, "tensor": [[-1.94, 0, 0.12], [0, -1.18, 0], [0.43, 0, -1.75]]}, {"site": "O3", "mean": -1.78, "tensor": [[-1.26, -0.28, -0.18], [-0.27, -2.63, -0.74], [-0.03, -0.52, -1.44]]}], "infrared_active_frequencies_cm-1": [98, 99, 139, 140, 174, 181, 212, 274, 298, 449, 456, 533, 542, 604, 920, 934, 1019, 1092], "permittivity_that_each_adds": [0.01, 0.86, 0.14, 0.32, 1.01, 0.09, 0.63, 0.42, 0.12, 0.01, 0.06, 0.12, 0.09, 0.06, 0.3, 0.01, 0.13, 0.08], "other_optical_frequencies_cm-1": [83, 109, 128, 135, 171, 181, 215, 238, 277, 410, 441, 541, 564, 606, 928, 934, 1057, 1113], "highest_polar_longitudinal_frequency_cm-1": 1141}, "ground_state": {"method": "r²SCAN", "program": "dft", "energy_above_hull_meV_per_atom": 4, "magnetic_order": "antiferromagnetic"}, "notes_on_the_results": {"notes": ["Of the 4.45 that the ions add to the mean permittivity, 1.01 comes from the vibration at 174 cm⁻¹ (kinetic energy 49% Sr, 39% O and 10% P), 0.86 from that at 99 cm⁻¹ (49% Sr, 24% O and 23% Ag) and 0.63 from that at 212 cm⁻¹ (49% O, 30% Sr and 16% P). The polar vibrations' mean frequency, weighted by what each adds and taken over inverse squares, is 161 cm⁻¹.", "The lowest optical vibration's kinetic energy is 85% Sr and 11% O, and the highest one's 58% O and 42% P.", "Where the gap without exact exchange is narrow or closed, as it is here, HSE06's electronic permittivity can be far off.", "The structure's symmetry forbids piezoelectricity.", "For comparison, the crystal was relaxed again and calculated wholly in PBEsol, with a U of 5 eV on Ag. Its volume there is 0.7% smaller. Its gap on the k-mesh is then 0.74 eV. That gives a mean electronic permittivity of 4.47 and a static one of 9.65, with the lowest vibration at 77 cm⁻¹. That relaxation, and any run in PBEsol with phonons or Berry phases, count in this record's times, but not in its values.", "The remaining notes are on the crystal's structure and ground state.", "Without a U, the gap in r²SCAN of a compound with moments on an open d shell can be several times too narrow."]}, "run_times": {"this_property": ["r²SCAN finite-difference Γ-point phonons with their ground state (26 atoms, 75 k-points, spin-polarised): 13 min on 16 vCPUs (AMD EPYC).", "r²SCAN single point with Berry-phase polarisation, 40 runs (26 atoms, 144 k-points, spin-polarised): 22 to 79 s each on 16 vCPUs, summing to 42 min.", "HSE06 single point (26 atoms, 24 k-points, spin-polarised): 53 s on 16 vCPUs (AMD EPYC).", "HSE06 DFPT permittivity and Born charges with their ground state (26 atoms, 24 k-points, further k-points of its own for the field's response, spin-polarised): 9.3 min on 32 vCPUs (AMD EPYC).", "PBEsol+U single point, 4 runs (26 atoms, spin-polarised): from 12 s (32 k-points) to 26 s (128 k-points) on 16 vCPUs, summing to 74 s.", "PBEsol+U search for the lowest filling of the orbitals (26 atoms, 8 k-points, spin-polarised, light settings): 17 s on 4 vCPUs (AMD EPYC).", "PBEsol+U relaxation (26 atoms, 60 k-points, spin-polarised, 6 steps): 28 s on 16 vCPUs (AMD EPYC).", "PBEsol+U single point with band energies, 3 runs (26 atoms, 108 k-points, spin-polarised): from 27 s (bands at 15 k-points) to 54 s (bands at 224 k-points) on 16 vCPUs (AMD EPYC), summing to 2.0 min.", "PBEsol+U DFPT Γ-point phonons, permittivity and Born charges with their ground state (26 atoms, 75 k-points, further k-points of its own for the field's response, spin-polarised): 4.8 min on 16 vCPUs (AMD EPYC).", "Together these used 22 vCPU-hours."]}}